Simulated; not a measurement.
{"formula": "K2ReI6", "space_group": "P2_1/c", "property": "refractive index and optical absorption", "method": {"name": "r²SCAN+rVV10 by independent particles, moved to HSE06's gap, without excitons, local fields, phonons or spin–orbit coupling", "program": "dft", "known_error": "We have no test on magnets, and in our tests on 54 other crystals with direct gaps over 1.2 eV, it missed the refractive index measured below the gap by 3% on average."}, "notes": ["In a magnet one shift for all transitions is crude, and those within an ion's own shell, which colour many such crystals, are missing. If p, d or f levels of Re and I form a band edge, spin–orbit coupling mixes them, which can brighten a weak or forbidden transition, though not one that parity forbids.", "Spin–orbit coupling, which is left out, may change the gap and this spectrum.", "The onsets share the error of HSE06's gap. In our one test on a magnet of a 4d or 5d metal HSE06's gap was about 2 eV wider than the measured one, and in 44 magnetic insulators of 3d metals it missed by 0.7 eV on average.", "Coordinates of k are in the reciprocal axes of the conventional cell.", "The remaining notes are on the crystal's structure and ground state.", "Without a U, the gap in r²SCAN+rVV10 of a compound with moments on an open d shell can be several times too narrow.", "With spin–orbit coupling a gap in r²SCAN+rVV10 is usually too narrow, so it needn't be nearer the real one than the gap without.", "The magnetic orders were compared without spin–orbit coupling, which is strong on Re, and can change which is lowest.", "r²SCAN+rVV10 can choose the wrong magnetic order, or give one to a crystal that really has none."], "caution": "The crystal's structure or ground state is in some doubt; see the notes after the results.", "values": {"refractive_index_at_long_wavelengths": 2.23, "electronic_permittivity": 4.98, "refractive_index_at_589_nm": 2.52, "refractive_index_at_589_nm_by_polarisation": {"along b": 2.51, "at 17° from a": 2.51, "at 17° from c": 2.54}, "birefringence_at_long_wavelengths": 0.013, "birefringence_at_589_nm": 0.024, "abbe_number": null, "onset_of_direct_absorption_at_1_per_μm_eV": 2.41, "onset_above_band_gap_eV": 0.13, "onset_of_direct_absorption_at_10_per_μm_eV": 2.59, "direct_absorption_at_589_nm_per_μm": 0, "efficiency_of_an_ideal_solar_cell_0.5_μm_thick_by_direct_absorption_percent": 13.6}, "structure": {"cell": {"a": 7.733, "b": 7.987, "c": 13.521, "beta": 124.38}, "sites": [["K", "4e", 0.2763, 0.0705, 0.7504], ["Re", "2a", 0, 0, 0], ["I", "4e", 0.1691, 0.5001, 0.7405], ["I", "4e", 0.2215, 0.7146, 0.0296], ["I", "4e", 0.3247, 0.1932, 0.0365]], "relaxed_in": "r²SCAN+rVV10", "starting_structure": "a measured one from the Crystallography Open Database"}, "ground_state": {"method": "r²SCAN+rVV10", "program": "dft", "energy_above_hull_meV_per_atom": 0, "magnetic_order": "antiferromagnetic"}, "notes_on_the_results": {"notes": ["Every transition is moved up by 0.74 eV, which makes the least direct gap 2.33 eV, as in HSE06. The band gap in HSE06 is 2.29 eV, and without phonons nothing is absorbed between the two.", "The transition across r²SCAN+rVV10's least direct gap, at the zone-boundary point k = (0, 0, 0.5), is weak: its Kane energy 2|p|²/m is 0.07 eV, as a mean over polarisations. The first transition at that point whose mean Kane energy is 1 eV or more lies 1.79 eV higher.", "The polarisations' onsets lie close together: their spread, from where one reaches 1 per μm to where all do, is 0.08 eV.", "Up to 9 eV, the mean ε₂, smoothed by 0.1 eV, has 6 peaks, of which the lowest in energy and the most prominent are 5.2 at 2.8 eV, 3.7 at 3.9 eV, 3.8 at 5.8 eV and 6.9 at 8.1 eV.", "The mean index rises by 0.7335 from 656 to 486 nm, for an Abbe number of 2.1, which doesn't count, since the crystal absorbs at or near those wavelengths.", "Sunlight (AM1.5G) offers 9.2 mA/cm² above the band gap of 2.29 eV, of which a film 500 nm thick on a mirror, with no reflection at its front, absorbs 7.5. With only the radiative loss of a perfect absorber with that gap, a film's efficiency would be 13.6%.", "The remaining notes are on the crystal's structure and ground state.", "The crystal's relaxation began in space group Pc with 18 atoms in the primitive cell, and ended within 0.03 Å of the higher symmetry of space group P2_1/c.", "The ground state's band edges weren't searched for again with spin–orbit coupling, so its gap with that may be too wide."]}, "run_times": {"this_property": ["HSE06 single point with band energies (18 atoms, 12 k-points, bands at 6 k-points, spin-polarised): 72 s on 32 vCPUs (AMD EPYC).", "r²SCAN+rVV10 single point with independent-particle optics (18 atoms, 60 k-points, 261 bands, k·p interpolation between the k-points, spin-polarised): 2.9 min on 16 vCPUs (AMD EPYC).", "r²SCAN+rVV10 single point with independent-particle optics (18 atoms, 60 k-points, 1 k-point for the optics, 48 empty bands, spin-polarised): 2.0 min on 16 vCPUs (AMD EPYC).", "Together these used 2.0 vCPU-hours."]}}